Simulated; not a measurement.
{"series": "Capture at the (-1/-2) level of Ga_Ge in germanium, alone and with a neighbouring defect", "what_changes": "the neighbour", "about": "These values are gathered from the members' own records, and the series may have further members that aren't given here. A pair of members is compared in the methods that have both. The methods disagree on it if two put it in opposite orders, each by more than any stated margin, and it's otherwise too close to tell if one is within that margin. Signs are counted likewise. A percentage is null where the mean size is within the margin. Agreement between methods doesn't show that they're right.", "quantities": [{"quantity": "the level above the valence band, in eV", "methods_and_checks": ["DFT, in supercells of 120 to 224 sites, with the screened hybrid HSE06, r²SCAN with 1/ε∞ of exact exchange (DD-r²SCAN), the middle-range hybrid HISS and plain r²SCAN. Each has its own band edges and its own curves, along the line between the two charges' minima. A small v is a vacancy. HSE06's levels passed their lab check, missing 55 measured ones, mostly in Si, Ge and GaN, by 0.13 eV on average (10% of the gap), while HISS's and r²SCAN's failed it. HSE06's differences within a host missed by 0.14 eV, nearly their own mean size, its only three in oxides were about 0.4 eV too shallow, and no gate oxide or silicon nitride was checked."], "members": [{"member": "Ga_Ge–v_Ge", "note": "Its own record has further notes.", "HSE06": 0.37, "DD-r²SCAN": 0.35, "HISS": 0.5}, {"member": "Ga_Ge–N_Ge", "note": "Its own record has further notes.", "HSE06": 0.72, "DD-r²SCAN": 0.65, "HISS": 0.73}, {"member": "Al_Ge–Ga_Ge", "note": "Its own record has further notes.", "HSE06": 0.26, "DD-r²SCAN": 0.23, "HISS": 0.4}, {"member": "Ga_Ge–Ga_Ge", "note": "Its own record has further notes.", "HSE06": 0.22, "HISS": 0.34}, {"member": "Ga_Ge–In_Ge", "note": "Its own record has further notes.", "HSE06": 0.42, "DD-r²SCAN": 0.38, "r²SCAN": 0.27}]}, {"quantity": "the mean of the two charges' relaxation energies, in eV", "methods_and_checks": ["DFT, in supercells of 120 to 224 sites, with the screened hybrid HSE06, r²SCAN with 1/ε∞ of exact exchange (DD-r²SCAN), the middle-range hybrid HISS and plain r²SCAN. Each has its own band edges and its own curves, along the line between the two charges' minima. A small v is a vacancy. These missed their lab check: 20 in HSE06, mostly in GaN, were too large by 0.17 eV on average (53% of their mean), as an offset and not a factor, though changes within a host were good to 28%."], "members": [{"member": "Ga_Ge–v_Ge", "note": "Its own record has further notes."}, {"member": "Ga_Ge–N_Ge", "note": "Its own record has further notes. HSE06's, DD-r²SCAN's and HISS's rest on an extended curve."}, {"member": "Al_Ge–Ga_Ge", "note": "Its own record has further notes. HSE06's, DD-r²SCAN's and HISS's rest on an extended curve."}, {"member": "Ga_Ge–Ga_Ge", "note": "Its own record has further notes. HSE06's and HISS's rest on an extended curve."}, {"member": "Ga_Ge–In_Ge", "note": "Its own record has further notes. HSE06's and DD-r²SCAN's rest on an extended curve."}]}, {"quantity": "the classical barrier to capturing an electron, in eV, where the level is in the gap and the curves give one under 2.5", "methods_and_checks": ["DFT, in supercells of 120 to 224 sites, with the screened hybrid HSE06, r²SCAN with 1/ε∞ of exact exchange (DD-r²SCAN), the middle-range hybrid HISS and plain r²SCAN. Each has its own band edges and its own curves, along the line between the two charges' minima. A small v is a vacancy. These missed their lab check: half of 16 in HSE06 were 0.12 to 2.3 eV where the measured activation energy is under 0.09, so a high one doesn't show that the real capture is slow."], "members": [{"member": "Ga_Ge–v_Ge", "note": "Its own record has further notes. HSE06's is 0.3 to 0.6, by where the extension begins."}, {"member": "Ga_Ge–N_Ge", "note": "Its own record has further notes."}, {"member": "Al_Ge–Ga_Ge", "note": "Its own record has further notes. HSE06's rests on an extended curve."}, {"member": "Ga_Ge–Ga_Ge", "note": "Its own record has further notes. HSE06's and HISS's rest on an extended curve."}, {"member": "Ga_Ge–In_Ge", "note": "Its own record has further notes.", "HSE06": 0.06, "DD-r²SCAN": 0.05}]}, {"quantity": "the classical barrier to capturing a hole, in eV, where the level is in the gap and the curves give one under 2.5", "methods_and_checks": ["DFT, in supercells of 120 to 224 sites, with the screened hybrid HSE06, r²SCAN with 1/ε∞ of exact exchange (DD-r²SCAN), the middle-range hybrid HISS and plain r²SCAN. Each has its own band edges and its own curves, along the line between the two charges' minima. A small v is a vacancy. These missed their lab check: half of 16 in HSE06 were 0.12 to 2.3 eV where the measured activation energy is under 0.09, so a high one doesn't show that the real capture is slow."], "members": [{"member": "Ga_Ge–v_Ge", "note": "Its own record has further notes. HSE06's is not found, as the level stops moving."}, {"member": "Ga_Ge–N_Ge", "note": "Its own record has further notes. HSE06's, DD-r²SCAN's and HISS's rest on an extended curve.", "HSE06": 0.07, "DD-r²SCAN": 0.05}, {"member": "Al_Ge–Ga_Ge", "note": "Its own record has further notes. HSE06's is 0.0 to 0.3, by where the extension begins. DD-r²SCAN's and HISS's rest on an extended curve. In HSE06 the range of the hole's barrier includes an extension from a point at which two orbitals seem to mix, which tends to be too high."}, {"member": "Ga_Ge–Ga_Ge", "note": "Its own record has further notes. HSE06's is 0.0 to 0.2, by where the extension begins. HISS's rests on an extended curve. In HSE06 the range of the hole's barrier includes an extension from a point at which two orbitals seem to mix, which tends to be too high."}, {"member": "Ga_Ge–In_Ge", "note": "Its own record has further notes. HSE06's, DD-r²SCAN's and HISS's rest on an extended curve."}]}]}